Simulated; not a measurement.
{"formula": "KCeGeSe4", "space_group": "P2_1", "property": "band gap", "method": {"name": "HSE06, without phonons or spin–orbit coupling", "program": "dft", "known_error": "We have no test on such magnets, and in our tests on 44 magnetic insulators of 3d metals HSE06 missed the measured gap by 0.7 eV on average."}, "notes": ["The least direct gap is taken within one spin.", "Coordinates of k are in the reciprocal axes of the conventional cell.", "The remaining notes are on the crystal's structure and ground state.", "r²SCAN leaves the 4f electron of trivalent Ce at the Fermi level, which can make an insulator a metal. A partly filled 4f shell has several states in r²SCAN, and a calculation can end in one that is up to 0.1 eV per atom above the lowest.", "r²SCAN+rVV10 can choose the wrong magnetic order, or give one to a crystal that really has none."], "caution": "The crystal's structure or ground state is in some doubt; see the notes after the results.", "values": {"band_gap_eV": 2.49, "gap_type": "indirect", "valence_top_at": "Γ", "conduction_bottom_at": "zone-boundary point k = (0.5, 0, 0)", "least_direct_gap_eV": 2.55, "least_direct_gap_at": "Γ"}, "structure": {"cell": {"a": 6.866, "b": 7.031, "c": 8.885, "beta": 107.93}, "sites": [["K", "2a", 0.2461, 0, 0.4381], ["Ce", "2a", 0.2659, 0.0106, 0.9431], ["Ge", "2a", 0.2838, 0.4752, 0.1841], ["Se", "2a", 0.0779, 0.4228, 0.9208], ["Se", "2a", 0.0865, 0.4723, 0.3549], ["Se", "2a", 0.4678, 0.732, 0.7656], ["Se", "2a", 0.4886, 0.75, 0.22]], "relaxed_in": "r²SCAN+rVV10", "starting_structure": "a calculated one from the Materials Project"}, "ground_state": {"method": "r²SCAN+rVV10", "program": "dft", "energy_above_hull_meV_per_atom": 0, "band_gap_eV": 0.9, "magnetic_order": "ferromagnetic", "kind_of_order_is_decided_in_this_method": false}, "notes_on_the_results": {"notes": ["Both edges belong to the majority spin.", "The remaining notes are on the crystal's structure and ground state.", "The magnetic order is undecided, since the lowest states are too close to rank with confidence."]}, "run_times": {"this_property": ["HSE06 single point with band energies, with its SCF unconverged, 2 runs (14 atoms, 3×3×3 k-mesh, bands at 7 k-points, spin-polarised): 1.9 to 3.2 min each on 16 vCPUs (AMD EPYC).", "PBEsol+U single point, 2 runs (14 atoms, 6 k-points, spin-polarised): 17 s to 4.0 min each on 4 vCPUs (AMD EPYC).", "PBEsol+U search for the lowest filling of the orbitals (14 atoms, 6 k-points, spin-polarised, light settings): 61 s on 4 vCPUs (AMD EPYC).", "HSE06 single point with band energies (14 atoms, 3×3×3 k-mesh, bands at 7 k-points, spin-polarised): 23 min on 16 vCPUs (AMD EPYC).", "Together these used 8.0 vCPU-hours."]}}